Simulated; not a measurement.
{"formula": "GdAlCO", "space_group": "R-3m", "property": "Mössbauer parameters", "of": {"nucleus": "155Gd"}, "method": {"name": "r²SCAN", "program": "dft", "known_error": "In our tests its isomer shifts missed 17 measured ones by 0.02 mm/s on average, of a range of 0.7."}, "notes": ["The parameters are for atoms at rest. Velocities are for the γ ray of 86.5 keV. The coupling is eQVzz, for the ground level's tabulated quadrupole moment Q of +1270 mb (Stone, IAEA, INDC(NDS)-0833, 2021). A site's number counts its element's sites in the structure's order.", "The isomer shift is against a source in SmPd₃, from the density at the nucleus by a straight line that is fitted to the measured shifts of 17 sites. Thirteen of those sites are in closely related silicides, and none is in an oxide. In our tests on three metals, Vzz was 0.4 to 1.6 times the measured one.", "Spin–orbit coupling is left out, which can move the gradients at and beside Gd. In our tests it moved some heavy elements' by next to nothing, and Bi's in Bi₂Se₃ by over half.", "The gradients are those of the magnetic state, whose order, uneven filling of the orbitals or slight distortion can give a site a gradient or an asymmetry that the structure's symmetry forbids.", "The remaining notes are on the crystal's structure and ground state.", "r²SCAN can choose the wrong magnetic order, or give one to a crystal that really has none."], "caution": "The crystal's structure or ground state is in some doubt; see the notes after the results.", "values": {"sites": {"Gd1": {"isomer_shift_mm_per_s": 0.49, "quadrupole_coupling_mm_per_s": 8.71, "Vzz_1e21_V_per_m2": 19.8, "asymmetry": 0.0, "Vzz_axis": "along c"}, "Gd2": {"isomer_shift_mm_per_s": 0.38, "quadrupole_coupling_mm_per_s": -1.3, "Vzz_1e21_V_per_m2": -2.96, "asymmetry": 0.0, "Vzz_axis": "along c"}}, "mean_isomer_shift_mm_per_s": 0.44}, "structure": {"cell": {"a": 3.502, "c": 31.165}, "sites": [["Gd", "3a", 0, 0, 0], ["Gd", "3b", 0, 0, 0.5], ["Al", "6c", 0, 0, 0.2407], ["C", "6c", 0, 0, 0.1143], ["O", "6c", 0, 0, 0.2988]], "relaxed_in": "r²SCAN", "starting_structure": "a calculated one from the Open Quantum Materials Database"}, "ground_state": {"method": "r²SCAN", "program": "dft", "energy_above_hull_meV_per_atom": 32, "magnetic_order": "ferrimagnetic"}, "notes_on_the_results": {"notes": ["No hyperfine field is given, since in our tests at Eu and Gd its contact part was 3 to 8 times the whole measured field.", "The remaining notes are on the crystal's structure and ground state.", "In r²SCAN, a gap as narrow as this crystal's is often half the real one, or less."]}, "run_times": {"this_property": ["r²SCAN single point with electric field gradients (32 atoms, 90 k-points, spin-polarised): 2.4 min on 16 vCPUs (Intel Xeon)."]}}